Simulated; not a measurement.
{"reaction": "[Sr(H₂O)₉]²⁺ + C₁₀H₁₂N₂O₈⁴⁻ ⇌ [Sr(C₁₀H₁₂N₂O₈)(H₂O)₃]²⁻ + 6 H₂O", "what": "Binding of C₁₀H₁₂N₂O₈⁴⁻, to give Sr(II) with 1 × ethylenediaminetetraacetate, at a net charge of −2", "ligand": {"name": "ethylenediaminetetraacetate", "as_a_neutral_molecule": "C₁₀H₁₆N₂O₈", "SMILES_without_its_movable_protons,_and_with_its_donors_numbered": "[O-:3]C(=[O:7])C[N:1](CC([O-:4])=[O:8])CC[N:2](CC([O-:5])=[O:9])CC([O-:6])=[O:10]"}, "about": "An equilibrium in water at 25 °C and infinite dilution, of the sort that decides what wet etches, cleans and polishes dissolve and keep in solution. A complex here has one central atom, and is given in its lowest form found, with whatever number of bound waters that has. Ions and ligands are crossed to fill series, so many of these species would really precipitate, polymerise or react further, or form too slowly to be seen, and none of that is considered.", "series": ["Binding of C₁₀H₁₂N₂O₈⁴⁻, to give M(II) with 1 × ethylenediaminetetraacetate, at a net charge of −2", "Binding of L, with a charge of −4, to give Sr(II) with 1 × L, at a net charge of −2", "Binding of C₁₀H₁₂N₂O₈⁴⁻, to give Sr(II) with n × ethylenediaminetetraacetate, at a net charge of +2 − 4n"], "method": {"solvent": "There are two models of the water, both inside a continuum. The fuller one gives each solute 12 explicit outer waters, beyond any that are bound to its centre. The other has no outer waters. The continuum has no hydrogen bonds, and hydrates small or highly charged ions too weakly, so without outer waters a reaction that neutralises charge is often too favourable by many powers of ten.", "structures": "The learned potential OrbMol-v2, with a cheap continuum and corrections from DFT, searched the number of bound waters, the donors, the protons' places, the shape and the conformation. The lowest forms were then relaxed in B3LYP-D4 by PySCF, in C-PCM water with SMD's radii, with def2-SVP on H to F, def2-TZVP on heavier atoms (less the main groups' f functions), and diffuse functions on N, chalcogens and halogens. They were ranked by their free energy in ωB97M-V, the main method, less 8 kJ/mol for each bound water, which is our estimate of its gain from outer waters. The lowest was given outer waters, as were any close second and any likely form with one or two more bound waters, which may last only among outer ones. The lowest of those was then taken, by that method and the potential's vibrations, or by DFT's own where those were in doubt. It's used in every method. The model with no outer waters uses the form from which that cluster was begun, which needn't be its own lowest. Except under its clusters, a species is described below as it is with no outer waters.", "outer_waters": "The learned potential searched about 250 arrangements of the outer waters on that form, and B3LYP-D4 relaxed the whole of the likeliest cluster in which the solute keeps its protons and ligands. Its vibrations are from one-sided differences of DFT's forces, less the potential's estimate of their anharmonic error. A solute X has the chemical potential of X(H₂O)₁₂, less that of (H₂O)₁₂ at a twelfth of the liquid's concentration. One minimum so stands for the liquid's many arrangements. Bound waters may come off as it relaxes, which leaves more than 12 outer ones, and those further ones are subtracted at water's own chemical potential. The solute's conformation isn't searched again among the waters, so it may keep an inner hydrogen bond that they would really open. A free ligand, or an ion with only water's ligands, usually has the mean of two or three independent searches. Any CCSD(T) value with outer waters is ωB97M-V's, plus what CCSD(T) changes in the reaction without them, in which each proton is for this counted as H₃O⁺ less H₂O. There is none if a species has another form among the waters.", "free_energies": "All methods share the terms for nuclear motion: a rigid rotor with B3LYP-D4's unscaled harmonic vibrations, from differences of its forces, with Grimme's free-rotor entropy for modes under about 100 cm⁻¹. Small imaginary wavenumbers, which waters' nearly free turns often give, count as real. The terms include the spin's multiplicity and the symmetry number, which for a complex and its clusters is that of its donors on the nearest ideal polyhedron, halved if it's chiral and its ligand isn't. A linear complex has the whole molecule's, if that is larger. Other forms, conformers and orbital degeneracy aren't counted. Solutes are at 1 mol/L, and water is the pure liquid.", "energies": "Final energies are single points by PySCF, in the def2-TZVPD basis with density fitting, in SMD's continuum of water at 25 °C, with SMD18's radii for Br and I and at least 2 Å for each metal. Elements past Kr have def2's scalar-relativistic core potentials, and there is no other relativity, no spin–orbit coupling and no counterpoise correction. The second continuum is C-PCM, with 1.2 times the van der Waals radii (1.32 Å for H, and at least 2.4 Å for metals) and no surface tensions. The values in a vacuum are on the same structures. There most ions with two or more negative charges don't bind their last electrons, which only the basis holds in.", "water": "With outer waters, a water molecule's chemical potential is the step from (H₂O)₁₂ to (H₂O)₁₃, by the means of about 16 searches of each. Without them, it's that of one molecule in the continuum, at 55.34 mol/L.", "properties": "Charges, spins and Wiberg's bond orders are of ωB97M-V's orbitals in SMD, in intrinsic atomic orbitals that are built on the free atoms' Hartree–Fock orbitals. The frontier levels are that calculation's too, where the lowest empty one is often a diffuse state, and the dipole is about the centre of mass.", "tests": "Of 464 species that were searched again with twice the starts, 13 came out over 14 kJ/mol lower with outer waters, which is 2.5 powers of ten in a constant, and 13 as much higher. The largest fall was 25 kJ/mol. Of 925 searches of outer waters on ions that had several, 1 ended over 25 kJ/mol above their middle one, or the lower of two. Such a stray is left out, but wouldn't be noticed in a complex with a ligand, which nearly always has only one. In 189 reactions with no outer waters, ωB97M-V/def2-QZVPPD was 2.9 kJ/mol from the main method on average (4.2% of their free energies' mean size). In 189 reactions with no outer waters, ωB97M-V by Psi4 was 0.9 kJ/mol from the main method on average (1.3% of their free energies' mean size).", "runs": "The runs below include those on rival forms, whose warnings needn't apply to the forms that are used."}, "results": [{"model": "with 12 outer waters", "equation": "[Sr(H₂O)₉]²⁺ + C₁₀H₁₂N₂O₈⁴⁻ ⇌ [Sr(C₁₀H₁₂N₂O₈)(H₂O)₃]²⁻ + 6 H₂O", "known_error": "Against 553 binding constants that were measured, or follow from measured constants, ωB97M-V's values with 12 outer waters were 2.5 powers of ten off on average (50% of their mean size), with a mean error of +1.8. The other methods' average misses were: PBE0-D3(BJ) 3.3, r²SCAN-D4 2.9, CCSD(T) 2.5 (on 131). Between like-charged cases that differ only in the ion or the ligand, the 2741 changes were off by 67% of their measured mean size, and 92% of the 1754 of a power of ten or more had the right sign. Within one oxidation state, the 2708 changes were off by 67% of their measured mean size, and 92% of the 1736 of a power of ten or more had the right sign. The check of ωB97M-V, whose marks were 2 powers of ten, 50% and 85%, was missed. For the 80 with a ligand that we class, like this one, as binding by three or more donors, the mean error was +6.2, with a standard deviation of 4.0. For the 20 with this case's charges, the mean error was +9.3, with a standard deviation of 4.6. For the 11 with this ion, the mean error was +0.3, with a standard deviation of 3.9. For the 21 with this ligand, the mean error was +11.7, with a standard deviation of 2.4.", "scatter": "Independent searches of one solute's outer waters scatter by about 6 kJ/mol, which here is a standard deviation of about 1.4 in the value.", "log₁₀ K of binding": {"ωB97M-V": 20.6, "PBE0-D3(BJ)": 22.7, "r²SCAN-D4": 22.0}, "agreement": "The 3 methods agree in sign, and span 2.1, or 10% of ωB97M-V's value. They share the structures and the model of the water, whose errors aren't in that spread."}, {"model": "with no outer waters", "equation": "[Sr(H₂O)₉]²⁺ + C₁₀H₁₂N₂O₈⁴⁻ ⇌ [Sr(C₁₀H₁₂N₂O₈)(H₂O)₃]²⁻ + 6 H₂O", "known_error": "Against 553 binding constants that were measured, or follow from measured constants, ωB97M-V's values with no outer waters were 9.3 powers of ten off on average (185% of their mean size), with a mean error of +9.3. The other methods' average misses were: PBE0-D3(BJ) 10.0, r²SCAN-D4 10.1, LC-ωPBE-D3(BJ) 10.4, CCSD(T) 9.1 (on 188). Between like-charged cases that differ only in the ion or the ligand, the 2741 changes were off by 121% of their measured mean size, and 93% of the 1754 of a power of ten or more had the right sign. Within one oxidation state, the 2708 changes were off by 120% of their measured mean size, and 93% of the 1736 of a power of ten or more had the right sign. The check of ωB97M-V, whose marks were 2 powers of ten, 50% and 85%, was missed. For the 80 with a ligand that we class, like this one, as binding by three or more donors, the mean error was +16.8, with a standard deviation of 9.9. For the 20 with this case's charges, the mean error was +22.1, with a standard deviation of 4.2. For the 11 with this ion, the mean error was +4.6, with a standard deviation of 4.9. For the 21 with this ligand, the mean error was +27.0, with a standard deviation of 9.8.", "log₁₀ K of binding": {"ωB97M-V": 25.8, "PBE0-D3(BJ)": 25.8, "r²SCAN-D4": 24.2, "LC-ωPBE-D3(BJ)": 27.8}, "agreement": "The 4 methods agree in sign, and span 3.6, or 14% of ωB97M-V's value. They share the structures and the model of the water, whose errors aren't in that spread.", "in_another_continuum": {"ωB97M-V in C-PCM": 32.7}}], "free_energy's_parts_kJ_per_mol": {"ωB97M-V energy in a vacuum": -2248.3, "ωB97M-V SMD solvation": 2169.8, "B3LYP-D4 nuclear motion, with spin and symmetry": -68.7, "total with no outer waters": -147.2, "ωB97M-V change to the model with outer waters": 29.8, "total with 12 outer waters": -117.4}, "species": [{"species": "[Sr(H₂O)₉]²⁺", "spin": "singlet", "coordination_number": 9, "shape": "tricapped trigonal prismatic", "bonds_to_the_centre": [{"donor": "H₂O", "B3LYP-D4_lengths_Å": [2.649, 2.651, 2.651, 2.652, 2.655, 2.657, 2.689, 2.695, 2.705], "ωB97M-V_bond_orders": [0.05, 0.05, 0.05, 0.05, 0.05, 0.05, 0.04, 0.04, 0.04]}], "ωB97M-V_charges_e": {"Sr": 1.78, "H₂O, on average": 0.02}, "most_positive_proton": {"on": "O", "ωB97M-V_charge_e": 0.421, "B3LYP-D4_bond_length_Å": 0.969}, "ωB97M-V_levels_eV": {"highest filled": -11.911, "lowest empty": 0.243}, "ωB97M-V_dipole_D": 2.16, "ωB97M-V_SMD_solvation_energy_kJ_per_mol": -810.6, "B3LYP-D4_zero_point_energy_kJ_per_mol": 547.8, "B3LYP-D4_symmetric_stretch_of_the_bonds_to_the_centre_cm⁻¹": 219, "symmetry_number": 6, "searched": {"relaxations by the learned potential": 264, "constitutions ranked by DFT": 10, "forms that DFT began to relax": 6}, "other_forms": [{"form": "[Sr(H₂O)₈]²⁺", "spin": "singlet", "shape": "square antiprismatic", "donors": {"H₂O": 8}, "free_energy_above_it_with_no_outer_waters_kJ_per_mol": {"ωB97M-V": 1.1, "PBE0-D3(BJ)": -2.7, "r²SCAN-D4": 2.9, "LC-ωPBE-D3(BJ)": -4.3}}, {"form": "[Sr(H₂O)₇]²⁺", "spin": "singlet", "shape": "capped trigonal prismatic", "donors": {"H₂O": 7}, "free_energy_above_it_with_no_outer_waters_kJ_per_mol": {"ωB97M-V": 0.8, "PBE0-D3(BJ)": -6.0, "r²SCAN-D4": 3.9, "LC-ωPBE-D3(BJ)": -8.9}}], "forms_compared_with_outer_waters": {"about": "Each is from its own search, and as DFT left it. Their free energies are by ωB97M-V and the learned potential's vibrations, and are unsure by about 10 kJ/mol. ", "forms": [{"form": "[Sr(H₂O)₉]²⁺", "spin": "singlet", "shape": "capped square antiprismatic", "donors": {"H₂O": 9}, "free_energy_kJ_per_mol": 0}, {"form": "[Sr(H₂O)₇]²⁺", "spin": "singlet", "shape": "capped trigonal prismatic", "donors": {"H₂O": 7}, "free_energy_kJ_per_mol": 7}]}, "its_clusters_with_outer_waters": [{"hydrogen_bonds_given_to_the_outer_waters": 16, "hydrogen_bonds_taken_from_them": 8, "ωB97M-V_charge_on_them_e": 0.35, "B3LYP-D4_bonds_to_the_centre_Å": {"H₂O": [2.667, 2.672, 2.692, 2.709, 2.725, 2.726, 2.738, 2.742, 2.793]}, "ωB97M-V_chemical_potential_less_that_with_no_outer_waters_kJ_per_mol": 20.3}, {"hydrogen_bonds_given_to_the_outer_waters": 15, "hydrogen_bonds_taken_from_them": 6, "ωB97M-V_charge_on_them_e": 0.44, "B3LYP-D4_bonds_to_the_centre_Å": {"H₂O": [2.648, 2.669, 2.695, 2.701, 2.701, 2.717, 2.749, 2.789, 2.792]}, "ωB97M-V_chemical_potential_less_that_with_no_outer_waters_kJ_per_mol": 24.8}]}, {"species": "C₁₀H₁₂N₂O₈⁴⁻", "spin": "singlet", "ωB97M-V_most_negative_donor's_charge_e": -0.8, "ωB97M-V_levels_eV": {"highest filled": -7.867, "lowest empty": 1.064}, "ωB97M-V_dipole_D": 9.21, "ωB97M-V_SMD_solvation_energy_kJ_per_mol": -2376.1, "B3LYP-D4_zero_point_energy_kJ_per_mol": 605.6, "symmetry_number": 1, "searched": {"relaxations by the learned potential": 352, "constitutions ranked by DFT": 1, "forms that DFT began to relax": 5}, "its_clusters_with_outer_waters": [{"hydrogen_bonds_given_to_the_outer_waters": 0, "hydrogen_bonds_taken_from_them": 13, "ωB97M-V_charge_on_them_e": -1.1, "ωB97M-V_chemical_potential_less_that_with_no_outer_waters_kJ_per_mol": -44.9}, {"hydrogen_bonds_given_to_the_outer_waters": 0, "hydrogen_bonds_taken_from_them": 13, "ωB97M-V_charge_on_them_e": -1.1, "ωB97M-V_chemical_potential_less_that_with_no_outer_waters_kJ_per_mol": -43.7}, {"hydrogen_bonds_given_to_the_outer_waters": 0, "hydrogen_bonds_taken_from_them": 13, "ωB97M-V_charge_on_them_e": -1.13, "ωB97M-V_chemical_potential_less_that_with_no_outer_waters_kJ_per_mol": -47.0}]}, {"species": "[Sr(C₁₀H₁₂N₂O₈)(H₂O)₃]²⁻", "spin": "singlet", "coordination_number": 9, "shape": "tricapped trigonal prismatic", "bonds_to_the_centre": [{"donor": "carboxyl O of C₁₀H₁₂N₂O₈", "B3LYP-D4_lengths_Å": [2.567, 2.577, 2.586, 2.675], "ωB97M-V_bond_orders": [0.06, 0.05, 0.06, 0.04]}, {"donor": "amine N of C₁₀H₁₂N₂O₈", "B3LYP-D4_lengths_Å": [2.767, 2.778], "ωB97M-V_bond_orders": [0.04, 0.04]}, {"donor": "H₂O", "B3LYP-D4_lengths_Å": [2.642, 2.743, 2.805], "ωB97M-V_bond_orders": [0.05, 0.04, 0.03]}], "ωB97M-V_charges_e": {"Sr": 1.75, "C₁₀H₁₂N₂O₈": -3.72, "H₂O, on average": -0.01}, "most_positive_proton": {"on": "O", "ωB97M-V_charge_e": 0.422, "B3LYP-D4_bond_length_Å": 0.969}, "ωB97M-V_levels_eV": {"highest filled": -8.997, "lowest empty": 0.664}, "ωB97M-V_dipole_D": 14.56, "ωB97M-V_SMD_solvation_energy_kJ_per_mol": -832.2, "B3LYP-D4_zero_point_energy_kJ_per_mol": 803.6, "symmetry_number": 0.5, "searched": {"relaxations by the learned potential": 396, "constitutions ranked by DFT": 32, "forms that DFT began to relax": 9}, "other_forms": [{"form": "[Sr(C₁₀H₁₂N₂O₈)(H₂O)₂]²⁻", "spin": "singlet", "shape": "dodecahedral", "donors": {"carboxyl O of C₁₀H₁₂N₂O₈": 4, "amine N of C₁₀H₁₂N₂O₈": 2, "H₂O": 2}, "free_energy_above_it_with_no_outer_waters_kJ_per_mol": {"ωB97M-V": -16.5, "PBE0-D3(BJ)": -19.7, "r²SCAN-D4": -14.4, "LC-ωPBE-D3(BJ)": -21.5}}, {"form": "[Sr(C₁₀H₁₂N₂O₈)(H₂O)]²⁻", "spin": "singlet", "shape": "pentagonal bipyramidal", "donors": {"carboxyl O of C₁₀H₁₂N₂O₈": 4, "amine N of C₁₀H₁₂N₂O₈": 2, "H₂O": 1}, "free_energy_above_it_with_no_outer_waters_kJ_per_mol": {"ωB97M-V": -14.4, "PBE0-D3(BJ)": -20.8, "r²SCAN-D4": -11.8, "LC-ωPBE-D3(BJ)": -24.0}}], "B3LYP-D4_harmonic_wavenumbers_cm⁻¹": "17 35 39 44 48 57 59 63 74 80 84 100 104 112 120 124 126 135 140 157 165 171 184 196 199 208 215 229 239 244 261 280 321 325 338 343 355 360 410 420 437 438 469 473 530 563 579 604 612 637 669 682 710 729 733 754 860 891 929 931 932 942 974 984 989 996 1018 1040 1084 1134 1140 1150 1202 1238 1263 1285 1296 1318 1323 1339 1341 1356 1366 1389 1410 1413 1418 1420 1433 1440 1446 1449 1454 1464 1474 1558 1566 1578 1583 1586 1599 1609 2969 2994 3002 3006 3009 3013 3085 3089 3093 3094 3105 3116 3493 3601 3771 3822 3824 3851", "B3LYP-D4_atoms_Å": "Sr 0.000 0.000 0.000; O 2.532 -0.019 -0.420; C 3.379 0.428 0.407; O 4.627 0.320 0.289; C 2.861 1.241 1.606; N 1.559 0.829 2.145; C 1.709 -0.321 3.048; C 1.939 -1.665 2.339; O 2.878 -2.394 2.732; O 1.120 -1.975 1.415; C 0.883 1.948 2.834; C -0.632 1.794 2.907; N -1.298 1.850 1.596; C -2.690 1.404 1.678; C -3.268 0.931 0.334; O -2.458 0.566 -0.568; O -4.522 0.896 0.235; C -1.222 3.183 0.988; C -0.027 3.458 0.065; O 0.291 4.659 -0.113; O 0.524 2.471 -0.509; H 2.769 2.270 1.225; H 3.637 1.256 2.394; H 0.775 -0.448 3.618; H 2.522 -0.143 3.775; H 1.137 2.879 2.310; H 1.268 2.063 3.866; H -1.022 2.586 3.579; H -0.885 0.831 3.373; H -2.748 0.536 2.352; H -3.355 2.180 2.101; H -2.100 3.330 0.339; H -1.271 3.976 1.757; O 0.168 0.787 -2.622; O -1.521 -1.645 1.689; O -0.308 -2.181 -1.458; H -0.387 -3.052 -1.039; H -0.655 0.836 -3.130; H -0.627 -2.046 1.769; H -2.062 -2.308 1.236; H 0.277 1.677 -2.227; H -0.906 -2.216 -2.221", "forms_compared_with_outer_waters": {"about": "Each is from its own search, and as DFT left it. Their free energies are by ωB97M-V and the learned potential's vibrations, and are unsure by about 10 kJ/mol. ", "forms": [{"form": "[Sr(C₁₀H₁₂N₂O₈)(H₂O)₃]²⁻", "spin": "singlet", "shape": "tricapped trigonal prismatic", "donors": {"carboxyl O of C₁₀H₁₂N₂O₈": 4, "amine N of C₁₀H₁₂N₂O₈": 2, "H₂O": 3}, "free_energy_kJ_per_mol": 0}, {"form": "[Sr(C₁₀H₁₂N₂O₈)(H₂O)₂]²⁻", "spin": "singlet", "shape": "dodecahedral", "donors": {"carboxyl O of C₁₀H₁₂N₂O₈": 4, "amine N of C₁₀H₁₂N₂O₈": 2, "H₂O": 2}, "free_energy_kJ_per_mol": 5}]}, "its_clusters_with_outer_waters": [{"hydrogen_bonds_given_to_the_outer_waters": 6, "hydrogen_bonds_taken_from_them": 11, "ωB97M-V_charge_on_them_e": -0.5, "B3LYP-D4_bonds_to_the_centre_Å": {"carboxyl O of C₁₀H₁₂N₂O₈": [2.536, 2.544, 2.613, 2.643], "amine N of C₁₀H₁₂N₂O₈": [2.785, 2.902], "H₂O": [2.714, 2.816, 2.864]}, "ωB97M-V_chemical_potential_less_that_with_no_outer_waters_kJ_per_mol": -47.0}], "the_first_cluster's_B3LYP-D4_atoms_Å": "Sr 0.000 0.000 0.000; O 2.568 -0.451 -0.177; C 3.410 0.323 0.383; O 4.550 0.567 -0.081; C 3.014 1.033 1.676; N 1.741 0.596 2.244; C 1.894 -0.674 2.954; C 0.688 -1.611 2.933; O 0.707 -2.567 3.769; O -0.207 -1.455 2.067; C 1.128 1.637 3.088; C -0.395 1.616 3.111; N -1.000 1.879 1.796; C -2.438 1.628 1.812; C -3.046 1.469 0.417; O -2.265 1.247 -0.550; O -4.305 1.518 0.339; C -0.695 3.231 1.313; C 0.545 3.349 0.420; O 1.137 4.471 0.407; O 0.883 2.368 -0.287; H 2.951 2.099 1.417; H 3.856 0.938 2.389; H 2.202 -0.516 4.005; H 2.699 -1.260 2.484; H 1.471 2.618 2.734; H 1.484 1.551 4.133; H -0.729 2.374 3.850; H -0.760 0.643 3.464; H -2.629 0.676 2.335; H -3.005 2.405 2.360; H -1.523 3.590 0.681; H -0.613 3.946 2.151; O 0.141 0.421 -2.677; O -2.240 -1.775 -0.178; O 0.414 -2.384 -1.440; H 0.046 -3.113 -0.896; H -0.445 -0.225 -3.107; H -1.861 -2.641 0.082; H -2.308 -1.831 -1.154; H 1.055 0.124 -2.902; H -0.270 -2.242 -2.120; O -5.780 0.699 -1.788; H -6.088 -0.186 -1.541; H -5.240 1.002 -1.011; O -0.882 -4.208 0.251; H -0.156 -4.421 0.898; H -1.187 -5.056 -0.103; O 1.203 -4.609 1.915; H 0.982 -4.019 2.668; H 1.875 -4.096 1.405; O 2.765 -0.433 -2.900; H 2.806 -1.342 -3.232; H 2.800 -0.520 -1.913; O 3.607 4.691 -0.804; H 2.731 4.549 -0.371; H 4.238 4.105 -0.333; O 2.919 -3.167 5.232; H 2.118 -2.925 4.699; H 2.864 -4.128 5.334; O 3.057 -3.141 0.451; H 3.204 -3.567 -0.406; H 2.836 -2.209 0.230; O 0.731 6.442 2.221; H 1.347 7.135 1.941; H 0.855 5.713 1.559; O -3.255 0.656 -2.990; H -4.213 0.586 -2.784; H -2.873 0.931 -2.114; O -1.945 -1.670 -3.012; H -2.277 -2.294 -3.673; H -2.514 -0.852 -3.094; O 5.536 3.043 0.460; H 6.367 3.132 -0.030; H 5.238 2.112 0.291; O -4.742 -1.336 0.947; H -4.810 -0.368 0.861; H -3.862 -1.534 0.549"}], "run_times": ["a search by a learned potential (OrbMol-v2, with a cheap continuum), with single points by B3LYP-D4 in C-PCM water in PySCF, 2 runs (3 to 28 atoms): 18 to 213 s each on 8 vCPUs (AMD EPYC, Intel Xeon).", "relaxation of the likeliest forms by B3LYP-D4 in C-PCM water, in PySCF (28 atoms): 1,068 s on 8 vCPUs (AMD EPYC).", "a search by a learned potential (OrbMol-v2, with a cheap continuum), with single points and forces by B3LYP-D4 in C-PCM water in PySCF (28 atoms): 364 s on 8 vCPUs (AMD EPYC).", "relaxation of the likeliest forms by B3LYP-D4 in C-PCM water, in PySCF (3 atoms): 17 s on 4 vCPUs (AMD EPYC).", "vibrations by B3LYP-D4 in C-PCM water, in PySCF (3 atoms): 5 s on 4 vCPUs (AMD EPYC).", "def2-TZVPD single points in PySCF, in four functionals in SMD water, and in ωB97M-V also in C-PCM and a vacuum, 5 runs (3 to 28 atoms): 11 to 888 s each on 4 vCPUs (AMD EPYC, Intel Xeon).", "vibrations by B3LYP-D4 in C-PCM water, in PySCF, 3 runs (22 to 28 atoms): 413 to 844 s each on 16 vCPUs (AMD EPYC, Intel Xeon).", "a search of outer waters by a learned potential (OrbMol-v2, with a cheap continuum), 9 runs (58 to 78 atoms): 884 to 2,898 s each on 32 vCPUs (AMD EPYC, Intel Xeon).", "relaxation with outer waters by B3LYP-D4 in C-PCM water, in PySCF, 4 runs (58 to 64 atoms): 671 to 979 s each on 16 vCPUs (AMD EPYC, Intel Xeon).", "def2-TZVPD single points in PySCF, in three functionals in SMD water, 2 runs (64 atoms): 872 to 1,030 s each on 32 vCPUs (AMD EPYC, Intel Xeon).", "def2-TZVPD single points in PySCF, in three functionals in SMD water, 2 runs (58 atoms): 1,025 to 1,082 s each on 16 vCPUs (AMD EPYC).", "vibrations with outer waters by B3LYP-D4 in C-PCM water, in PySCF, 29 runs (64 to 78 atoms): 2,140 to 5,641 s each on 32 vCPUs (AMD EPYC, Intel Xeon).", "a search by a learned potential (OrbMol-v2, with a cheap continuum), with single points by B3LYP-D4 in C-PCM water in PySCF (32 atoms): 749 s on 16 vCPUs (AMD EPYC).", "relaxation of the likeliest forms by B3LYP-D4 in C-PCM water, in PySCF (32 atoms): 1,535 s on 16 vCPUs (AMD EPYC).", "def2-TZVPD single points in PySCF, in four functionals in SMD water, and in ωB97M-V also in C-PCM and a vacuum, 4 runs (32 atoms): 1,135 to 1,642 s each on 8 vCPUs (AMD EPYC).", "vibrations by B3LYP-D4 in C-PCM water, in PySCF, 6 runs (32 to 42 atoms): 958 to 1,886 s each on 32 vCPUs (AMD EPYC, Intel Xeon).", "relaxation with outer waters by B3LYP-D4 in C-PCM water, in PySCF, 5 runs (68 to 78 atoms): 1,056 to 4,066 s each on 32 vCPUs (AMD EPYC, Intel Xeon).", "def2-TZVPD single points in PySCF, in three functionals in SMD water, 5 runs (68 to 78 atoms): 1,248 to 1,363 s each on 60 vCPUs (AMD EPYC, Intel Xeon).", "a search by a learned potential (OrbMol-v2, with a cheap continuum), with single points and forces by B3LYP-D4 in C-PCM water in PySCF (51 atoms): 3,763 s on 16 vCPUs (AMD EPYC).", "relaxation of the likeliest forms by B3LYP-D4 in C-PCM water, in PySCF (48 atoms): 3,150 s on 32 vCPUs (AMD EPYC).", "def2-TZVPD single points in PySCF, in four functionals in SMD water, and in ωB97M-V also in C-PCM and a vacuum, 4 runs (33 to 42 atoms): 939 to 1,851 s each on 16 vCPUs (AMD EPYC, Intel Xeon)."]}